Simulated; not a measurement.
{"formula": "KAgMnCl4", "space_group": "P2_1/m", "property": "electric field gradients and quadrupole couplings", "method": {"name": "r²SCAN+U+rVV10 (U = 1.7 eV on Mn)", "program": "dft", "known_error": "In our tests on 74 crystals, none a known magnet or with a U, 83 quadrupole couplings lay typically 10% from the measured ones, but small ones can be far off, and in four salts with nearly degenerate d orbitals Fe's Mössbauer splittings were mostly 1.6 to 3 times too large."}, "notes": ["The gradients are for atoms at rest. Vzz is the tensor's principal value of largest size. A coupling is the size of eQVzz/h, for the isotope's tabulated quadrupole moment Q (Stone, IAEA, INDC(NDS)-0833, 2021). A site's number counts its element's sites in the structure's order.", "The gradients are those of the magnetic state, whose order, uneven filling of the orbitals or slight distortion can give a site a gradient or an asymmetry that the structure's symmetry forbids. Where it makes a site's atoms differ, the largest is given. An NQR line leaves out the hyperfine field of that order, which would split it.", "The remaining notes are on the crystal's structure and ground state.", "In our tests on five chlorides and bromides, the gap in r²SCAN with a U was up to 1.5 eV too narrow.", "r²SCAN+U+rVV10 can choose the wrong magnetic order, or give one to a crystal that really has none."], "caution": "Some of these results are doubtful; see the notes after them.", "values": {"sites": {"K": {"Vzz_1e21_V_per_m2": -1.05, "asymmetry": 0.42, "isotope": "39K", "quadrupole_coupling_size_MHz": 1.53, "highest_NQR_line_MHz": 0.79}, "Ag": {"Vzz_1e21_V_per_m2": -6.37, "asymmetry": 0.77}, "Mn": {"Vzz_1e21_V_per_m2": 2.94, "asymmetry": 0.62, "isotope": "55Mn", "quadrupole_coupling_size_MHz": 23.4, "highest_NQR_line_MHz": 6.61}, "Cl1": {"Vzz_1e21_V_per_m2": -7.1, "asymmetry": 0.32, "Vzz_axis": "along b", "isotope": "35Cl", "quadrupole_coupling_size_MHz": 14.0, "highest_NQR_line_MHz": 7.13}, "Cl2": {"Vzz_1e21_V_per_m2": 6.25, "asymmetry": 0.01, "Vzz_axis": "towards a neighbouring Mn", "isotope": "35Cl", "quadrupole_coupling_size_MHz": 12.3, "highest_NQR_line_MHz": 6.17}, "Cl3": {"Vzz_1e21_V_per_m2": -2.63, "asymmetry": 0.8, "Vzz_axis": "at 86° to its shortest bond (to Mn)", "isotope": "35Cl", "quadrupole_coupling_size_MHz": 5.19, "highest_NQR_line_MHz": 2.86}}}, "structure": {"cell": {"a": 6.368, "b": 6.907, "c": 8.39, "beta": 104.48}, "sites": [["K", "2e", 0.2274, 0.25, 0.0503], ["Ag", "2e", 0.1937, 0.25, 0.54], ["Mn", "2e", 0.7607, 0.25, 0.6669], ["Cl", "2e", 0.5145, 0.25, 0.4075], ["Cl", "2e", 0.6199, 0.25, 0.8984], ["Cl", "4f", 0.0287, -0.002, 0.7212]], "relaxed_in": "r²SCAN+U+rVV10 (U = 1.7 eV on Mn)", "starting_structure": "a calculated one from the Alexandria database"}, "ground_state": {"method": "r²SCAN+U+rVV10", "program": "dft", "energy_above_hull_meV_per_atom": 81, "magnetic_order": "antiferromagnetic"}, "notes_on_the_results": {"notes": ["By Löwdin's projections, Cl1's p orbital along the axis of Vzz holds 1.95 electrons, and the two across it 1.84 each on average; Cl2's p orbital along the axis of Vzz holds 1.83 electrons, and the two across it 1.94 each on average; Cl3's p orbital along the axis of Vzz holds 1.91 electrons, and the two across it 1.87 each on average. These counts move charge from anions to cations, so they compare only between sites with like neighbours, and to about 0.03 electron. In our tests an imbalance of under 0.2 electron followed the gradient poorly.", "Where the asymmetry is near 1, Vzz's sign and axis say little."]}, "run_times": {"this_property": ["r²SCAN+U+rVV10 single point with electric field gradients (14 atoms, 120 k-points, spin-polarised): 63 s on 16 vCPUs (Intel Xeon).", "r²SCAN+U+rVV10 single point (14 atoms, 120 k-points, spin-polarised): 72 s on 16 vCPUs (Intel Xeon).", "Together these used 36 vCPU-minutes."]}}